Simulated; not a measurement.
{"formula": "RuPtGaAl", "space_group": "F-43m", "property": "relaxed structure and formation energy", "method": {"name": "r²SCAN", "program": "our DFT code", "known_error": "On alloys and other crystals with few anions or none in our tests, it missed measured formation enthalpies by 0.05 eV per atom and volumes by 1.5% on average. Its competing phases and elements may have used any of our builds. Put on one zero, their energies agreed within 0.13 meV per atom in nine of ten, but about one magnetic run in fifty ended in another state."}, "notes": ["A learned potential took the relaxation's first steps, and DFT finished it. No distortion of lower symmetry was looked for, except any that an order of spins or orbitals brings, so the crystal may be unstable against one.", "The values with spin–orbit coupling rest on a further run, with no atom moved. All the others leave it out. In our tests on six compounds, our DFT code and VASP differed by 0.01 eV per atom on average in the coupling's effect on the formation energy.", "The hull is built from a list of measured and predicted phases of these elements, in the same method. Most of those were relaxed by a learned potential and then loosely by DFT, which in a few left the potential's cell as it was.", "In our tests the cohesive energies of 22 transition metals missed by 0.4 eV per atom on average, and a compound carries its elements' errors in proportion.", "The states at the Fermi level are averaged over about 0.1 eV.", "Our list of phases has no other structure of this formula, so none was compared."], "values": {"formation_energy_eV_per_atom": -0.714, "energy_above_hull_meV_per_atom": 66, "cohesive_energy_eV_per_atom": 5.32, "band_gap_eV": 0.0, "states_at_fermi_level_per_eV_per_atom": 0.32, "unenhanced_sommerfeld_coefficient_mJ_per_K2_per_mol_of_atoms": 0.75, "density_g_per_cm3": 11.87, "volume_Å3_per_atom": 13.75, "magnetic_order": "none", "formation_energy_with_spin_orbit_eV_per_atom": -0.7, "band_gap_with_spin_orbit_eV": 0.0, "states_at_fermi_level_with_spin_orbit_per_eV_per_atom": 0.32, "dimensions_of_bonding": 3, "is_polar": false, "nearest_neighbours_Å": {"Pt–Ga": 2.61, "Ru–Al": 2.61, "Ru–Ga": 2.61}, "neighbours": {"Ru": "4 Ga at 2.61 Å, 4 Al at 2.61 Å and 6 Pt at 3.02 Å", "Pt": "4 Ga at 2.61 Å, 4 Al at 2.61 Å and 6 Ru at 3.02 Å", "Ga": "4 Pt at 2.61 Å, 4 Ru at 2.61 Å and 6 Al at 3.02 Å", "Al": "4 Ru at 2.61 Å, 4 Pt at 2.61 Å and 6 Ga at 3.02 Å"}, "lowest_mixture_of_other_formulas": [{"formula": "RuPtAl2", "space_group": "P4/mmm", "share_of_atoms": 0.5, "formation_energy_eV_per_atom": -1.01, "structure_is_from": "OQMD"}, {"formula": "Ru2PtGa3", "space_group": "Cmmm", "share_of_atoms": 0.375, "formation_energy_eV_per_atom": -0.498, "structure_is_by_analogy": true}, {"formula": "PtGa", "space_group": "P6_3/mmc", "share_of_atoms": 0.125, "formation_energy_eV_per_atom": -0.708, "structure_is_from": "Alexandria"}], "energy_above_that_mixture_meV_per_atom": 66}, "structure": {"cell": {"a": 6.036}, "sites": [["Ru", "4a", 0, 0, 0], ["Pt", "4b", 0.5, 0.5, 0.5], ["Ga", "4c", 0.25, 0.25, 0.25], ["Al", "4d", 0.75, 0.75, 0.75]], "relaxed_in": "r²SCAN", "before_relaxation": {"source": "a calculated one from the Alexandria database", "space_group": "F-43m", "cell": {"a": 6.092}, "sites": [["Ru", "4a", 0, 0, 0], ["Pt", "4b", 0.5, 0.5, 0.5], ["Ga", "4c", 0.25, 0.25, 0.25], ["Al", "4d", 0.75, 0.75, 0.75]]}}, "notes_on_the_results": {"notes": ["The formation energy is relative to hcp Ru, fcc Pt, α-Ga and fcc Al.", "No lower state came from starting with parallel or opposed spins."]}, "run_times": {"relaxation_and_ground_state": ["The learned potential PET-MAD, first guess at the structure, which DFT may not use (4 atoms): 13 s on 4 vCPUs (AMD EPYC).", "Our DFT code, r²SCAN single point, 7 runs: from 6 s (4 atoms, 8×8×8 k-mesh, light settings) to 21 s (8 atoms, 256 k-points, spin-polarised, light settings) on 4 vCPUs (Intel Xeon), summing to 72 s.", "Our DFT code, r²SCAN relaxation, 2 runs (4 atoms): 10 s (9×9×9 k-mesh, 4 steps) and 22 s (16×16×16 k-mesh, 5 steps) on 4 vCPUs (Intel Xeon).", "Our DFT code, r²SCAN single point with band energies (4 atoms, 9×9×9 k-mesh, bands at 132 k-points): 10 s on 4 vCPUs (Intel Xeon).", "Our DFT code, r²SCAN single point with density of states (4 atoms, 14×14×14 k-mesh): 16 s on 4 vCPUs (Intel Xeon).", "Our DFT code, r²SCAN+SOC single point with density of states (4 atoms, 14×14×14 k-mesh): 15 s on 16 vCPUs (Intel Xeon).", "Together these used 14 vCPU-minutes."]}}